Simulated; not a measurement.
{"formula": "Sc3Co7Al2", "space_group": "R-3m", "property": "electric field gradients and quadrupole couplings", "method": {"name": "r²SCAN", "program": "dft", "known_error": "In our tests on 74 crystals, none a known magnet or with a U, 83 quadrupole couplings lay typically 10% from the measured ones, but small ones can be far off, and in four salts with nearly degenerate d orbitals Fe's Mössbauer splittings were mostly 1.6 to 3 times too large."}, "notes": ["The gradients are for atoms at rest. Vzz is the tensor's principal value of largest size. A coupling is the size of eQVzz/h, for the isotope's tabulated quadrupole moment Q (Stone, IAEA, INDC(NDS)-0833, 2021). A site's number counts its element's sites in the structure's order.", "The gradients are those of the magnetic state, whose order, uneven filling of the orbitals or slight distortion can give a site a gradient or an asymmetry that the structure's symmetry forbids. Where it makes a site's atoms differ, the largest is given. An NQR line leaves out the hyperfine field of that order, which would split it.", "The remaining notes are on the crystal's structure and ground state.", "r²SCAN puts the magnetic metals Cr, Fe and Co too low in energy beside many of their compounds, so one that has been made can seem unstable, most of all where that element is among its competing phases.", "r²SCAN can give a metal moments that are too large, or that the real one lacks, and can choose the wrong order."], "structure": {"cell": {"a": 4.985, "c": 23.066}, "sites": [["Sc", "3a", 0, 0, 0], ["Sc", "6c", 0, 0, 0.1406], ["Co", "3b", 0, 0, 0.5], ["Co", "18h", 0.1655, 0.8345, 0.248], ["Al", "6c", 0, 0, 0.3331]], "relaxed_in": "r²SCAN", "starting_structure": "a guess, made by putting other elements into a known structure and scaling its cell"}, "values": {"sites": {"Sc1": {"Vzz_1e21_V_per_m2": 0.92, "asymmetry": 0.0, "isotope": "45Sc", "quadrupole_coupling_size_MHz": 4.91, "highest_NQR_line_MHz": 1.05}, "Sc2": {"Vzz_1e21_V_per_m2": 0.51, "asymmetry": 0.0, "isotope": "45Sc", "quadrupole_coupling_size_MHz": 2.74, "highest_NQR_line_MHz": 0.587}, "Co1": {"Vzz_1e21_V_per_m2": -1.9, "asymmetry": 0.0, "isotope": "59Co", "quadrupole_coupling_size_MHz": 19.3, "highest_NQR_line_MHz": 4.13}, "Co2": {"Vzz_1e21_V_per_m2": -4.99, "asymmetry": 0.12, "isotope": "59Co", "quadrupole_coupling_size_MHz": 50.7, "highest_NQR_line_MHz": 10.8}, "Al": {"Vzz_1e21_V_per_m2": -2.59, "asymmetry": 0.0, "Vzz_axis": "along c", "isotope": "27Al", "quadrupole_coupling_size_MHz": 9.18, "highest_NQR_line_MHz": 2.75}}}, "ground_state": {"method": "r²SCAN", "program": "dft", "energy_above_hull_meV_per_atom": 51, "magnetic_order": "antiferromagnetic"}, "notes_on_the_results": {"notes": ["By Löwdin's projections, Al's p orbital along the axis of Vzz holds 0.98 electrons, and the two across it 0.84 each on average. These counts move charge from anions to cations, so they compare only between sites with like neighbours, and to about 0.03 electron. In our tests an imbalance of under 0.2 electron followed the gradient poorly.", "At Sc1, Sc2, Co1 and Co2, a coarser mesh of k-points may change the gradient by up to a quarter, or by 0.04 × 10²¹ V/m² where it is small."]}, "run_times": {"this_property": ["r²SCAN single point with electric field gradients, 2 runs (24 atoms, spin-polarised): 1.9 min (338 k-points) and 1.9 min (675 k-points) on 16 vCPUs (AMD EPYC).", "r²SCAN single point (24 atoms, 392 k-points, spin-polarised): 99 s on 16 vCPUs (AMD EPYC).", "Together these used 86 vCPU-minutes."]}}